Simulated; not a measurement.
{"material": "amorphous Sb₅₃Se₄₇", "family": "infrared chalcogenide glasses", "design": {"base": "Sb", "second": "Se", "second_percent": 47, "third": null, "third_percent": 0, "fourth": null, "fourth_percent": 0}, "nominal_atomic_percent": {"Sb": 53.0, "Se": 47.0}, "method": "One cell of this glass, which learned potentials quenched from the melt and DFT then relaxed. One cell's values scatter about the glass's. The melts were cooled under a load, which was chosen to bring six trial glasses near their measured densities. So fast a quench leaves more disorder than a real glass has, and the composition may really crystallise or unmix. VASP then calculated the cells in r²SCAN+rVV10 at one k-point, without spin. A cell counts as relaxed if no force is over 0.15 eV/Å. A learned potential proposes how the ions follow a strain or a field, and directions in which it slides are pinned. That can leave one cell's modulus a fifth too high. The moduli are Voigt's averages, an upper bound. Neighbours are counted within 0.4 Å of the sum of their covalent radii but not across four-membered rings, and their means are over the atoms. The mean bond length averages each kind of bond's median. The formation energy is from the elements' crystals and molecules, whose runs had their own cutoff and k-meshes, with no correction. The electrons' responses are plain r²SCAN's. The spectrum is of independent electrons on a finer mesh, with the empty bands raised by HSE06's shift. Tauc's line is fitted where α is 100,000 to 400,000 per cm. The index is at 1550 nm, from that spectrum alone. The index leaves out the defects' absorption, below the Tauc gap or under 0.25 eV in r²SCAN. A nearly gapless cell's index can be a fifth from the others'.", "check_against_measurements": {"summary": "Against measurements on chalcogenide films and glasses, this method's mean error, and its root-mean-square error in a change, were: density 3% low and 4% (32 cases, and 1 with no value); Young's modulus 14% low and 20% (32 cases); index 7% high and 11% (18 cases); dielectric constant κ 4% high and 24% (8 cases, and 2 with no value); Tauc gap 22% low and 29% (27 cases). Over amorphous materials of all sorts, they were 1% high and 2% for 50 bond lengths, and 1% high and 13% for 53 coordination numbers. Between like materials the Tauc gap did no better than predicting no change. There were too few cases to judge dielectric constant κ. No formation energy or thermal conductivity was compared.", "properties": {"density": {"bar": "met", "least_change_taken_as_resolved": "10%"}, "Young's modulus": {"bar": "missed, with an error in a change of 20%, against a bar of 13% and 44% for predicting no change", "least_change_taken_as_resolved": "22%"}, "refractive index": {"bar": "missed, with an error in a change of 11%, against a bar of 3.5% and 22% for predicting no change", "least_change_taken_as_resolved": "13%"}, "mean bond length": {"bar": "missed, with an error in a change of 2.7% among films, against a bar of 2% and 22% for predicting no change", "least_change_taken_as_resolved": "4%"}, "mean coordination number": {"bar": "missed, with an error in a change of 13% (15% among films), against a bar of 10% and 69% for predicting no change", "least_change_taken_as_resolved": "17%"}}, "failed": {"Tauc gap, between like materials": "an error in a change of 29%, against a bar of 9% and 24% for predicting no change"}}, "atoms_in_the_cell": {"Sb": 54, "Se": 48}, "density_g_per_cm3": 5.449, "youngs_modulus_gpa": 20.721, "mean_coordination": 2.686, "mean_bond_length_angstrom": 2.723, "formation_energy_ev_per_atom": -0.106, "refractive_index": 4.083, "tauc_gap_ev": 0.817, "bulk_modulus_gpa": 17.167, "shear_modulus_gpa": 7.977, "hse06_gap_between_levels_at_gamma_ev": 0.964, "failures": ["It gave no response to a field. The electrons didn't reach self-consistency."], "structure_from_the_learned_potential": {"cubic_cell_side_angstrom": 14.436, "positions_angstrom": {"Sb": [[9.655, 2.681, 0.096], [7.276, 6.306, 3.663], [8.435, 12.787, 2.973], [10.03, 10.885, 9.726], [0.917, 6.487, 5.102], [12.709, 14.356, 10.147], [3.83, 3.013, 11.232], [8.721, 7.338, 8.014], [4.034, 13.836, 3.794], [6.782, 8.143, 13.996], [8.54, 9.983, 5.304], [14.018, 6.782, 1.756], [2.356, 0.57, 11.762], [14.167, 9.911, 12.329], [13.101, 5.287, 11.059], [7.388, 10.188, 1.679], [0.251, 9.177, 6.111], [10.861, 4.514, 1.944], [4.374, 8.859, 8.686], [2.804, 0.46, 0.183], [12.914, 2.237, 13.656], [5.565, 12.844, 7.21], [9.794, 4.311, 5.493], [6.87, 11.565, 10.931], [2.926, 11.354, 11.144], [9.492, 1.197, 7.635], [5.424, 13.416, 14.409], [7.135, 5.021, 11.911], [1.809, 14.081, 8.314], [14.399, 4.605, 7.076], [10.224, 7.73, 12.851], [7.251, 4.209, 0.229], [10.507, 10.463, 14.032], [5.232, 3.158, 2.063], [9.273, 0.054, 12.137], [0.805, 2.514, 4.918], [6.545, 2.174, 5.227], [2.374, 5.118, 8.529], [8.623, 6.541, 1.15], [12.942, 9.754, 3.827], [5.891, 6.281, 6.66], [2.976, 7.137, 11.607], [9.97, 4.349, 12.158], [0.57, 2.612, 1.09], [12.583, 13.876, 2.27], [12.798, 6.488, 8.481], [0.257, 11.404, 2.194], [2.713, 10.408, 5.153], [14.344, 0.076, 6.233], [3.223, 9.615, 0.197], [12.917, 2.367, 3.045], [12.926, 11.712, 7.081], [6.576, 2.427, 10.695], [4.501, 5.784, 3.02]], "Se": [[4.484, 4.368, 5.606], [10.23, 13.43, 1.186], [1.889, 9.242, 2.499], [8.086, 13.743, 9.938], [0.099, 12.523, 9.692], [8.879, 8.564, 10.737], [5.456, 6.479, 9.286], [13.91, 1.547, 8.435], [2.855, 1.889, 3.406], [4.656, 11.498, 1.62], [10.17, 2.162, 10.687], [7.799, 3.567, 7.172], [11.599, 11.624, 11.671], [13.044, 5.853, 4.007], [1.337, 5.001, 11.039], [8.028, 14.364, 5.905], [3.122, 11.604, 7.677], [6.47, 8.848, 3.859], [12.445, 7.855, 11.385], [1.527, 12.736, 4.312], [10.477, 5.304, 8.438], [4.698, 9.58, 11.941], [8.396, 3.164, 3.526], [13.078, 9.807, 0.235], [7.878, 11.821, 13.308], [1.896, 8.374, 9.586], [7.048, 1.216, 12.942], [3.844, 2.864, 14.323], [9.877, 7.813, 5.699], [11.496, 11.66, 4.871], [11.258, 2.227, 6.011], [1.216, 7.899, 13.386], [3.762, 7.893, 6.313], [4.763, 13.204, 11.107], [1.462, 5.054, 1.323], [11.872, 9.692, 8.352], [4.655, 6.967, 0.412], [11.062, 13.3, 8.132], [3.343, 2.735, 8.639], [9.865, 9.31, 2.121], [13.397, 14.169, 14.266], [6.767, 0.112, 2.018], [5.698, 11.854, 4.856], [4.168, 0.431, 6.263], [14.413, 1.887, 11.567], [7.396, 9.897, 7.627], [12.331, 5.668, 0.135], [1.811, 11.761, 13.517]]}}, "structure_relaxed_by_dft": {"cubic_cell_side_angstrom": 14.672, "positions_angstrom": {"Sb": [[9.331, 2.499, 0.232], [7.41, 6.339, 3.735], [8.617, 12.92, 2.683], [10.481, 11.374, 9.537], [0.869, 6.675, 4.952], [13.42, 0.235, 10.587], [3.907, 3.15, 11.385], [8.728, 7.442, 8.268], [4.252, 13.945, 3.873], [6.876, 8.159, 14.376], [8.563, 10.063, 5.441], [14.04, 6.95, 1.526], [2.552, 0.634, 11.967], [14.443, 10.245, 12.631], [13.172, 5.383, 10.833], [7.497, 10.209, 1.753], [0.36, 9.473, 5.894], [11.249, 3.985, 1.795], [4.303, 9.02, 8.865], [2.949, 0.414, 0.2], [12.874, 2.667, 14.404], [5.563, 12.913, 7.311], [10.056, 4.287, 5.757], [6.824, 11.54, 10.873], [2.923, 11.407, 11.277], [9.766, 1.025, 7.776], [5.482, 13.505, 0.007], [7.383, 4.8, 11.975], [2.204, 14.17, 8.513], [14.636, 4.814, 6.977], [10.317, 7.79, 12.606], [7.206, 4.389, 0.162], [10.595, 10.586, 13.964], [5.326, 3.174, 2.14], [9.235, 14.269, 12.334], [1.45, 2.545, 5.302], [6.853, 2.205, 5.487], [2.283, 5.304, 8.682], [8.776, 6.615, 1.209], [13.291, 10.302, 3.663], [5.818, 6.519, 6.77], [2.865, 7.3, 11.812], [10.118, 3.846, 12.485], [0.646, 2.826, 1.2], [12.742, 14.63, 2.91], [12.973, 6.729, 8.344], [0.098, 12.571, 2.458], [2.759, 10.403, 4.552], [0.153, 0.281, 6.653], [3.207, 9.77, 0.289], [13.781, 2.627, 3.595], [13.311, 11.985, 7.081], [6.59, 2.232, 10.859], [4.579, 5.808, 3.236]], "Se": [[4.611, 4.48, 5.739], [10.114, 13.254, 0.748], [1.636, 9.339, 2.398], [8.188, 13.628, 9.988], [0.343, 12.894, 9.976], [9.183, 8.938, 10.525], [5.442, 6.671, 9.406], [14.339, 1.829, 8.738], [3.017, 1.725, 3.314], [4.607, 11.616, 1.753], [10.274, 1.799, 10.914], [8.083, 3.619, 7.402], [11.639, 11.967, 11.815], [13.187, 6.255, 3.899], [1.12, 5.098, 11.092], [8.239, 14.616, 5.976], [3.126, 11.793, 7.656], [6.567, 8.902, 3.886], [12.709, 7.861, 11.673], [1.678, 12.918, 4.542], [10.679, 5.478, 8.628], [4.59, 9.52, 12.124], [8.502, 3.29, 3.735], [13.144, 10.333, 0.15], [7.928, 11.716, 13.173], [1.812, 8.503, 9.746], [7.046, 0.989, 13.09], [4.037, 2.77, 14.599], [10.065, 8.038, 6.1], [11.648, 11.775, 5.094], [11.492, 2.173, 6.172], [1.138, 8.12, 13.613], [3.693, 8.061, 6.464], [4.803, 13.224, 11.346], [1.387, 5.311, 1.262], [12.564, 10.049, 8.639], [4.65, 7.26, 0.597], [11.564, 13.666, 8.319], [3.382, 2.915, 8.83], [9.928, 9.358, 2.041], [13.165, 0.12, 0.323], [6.707, 0.035, 2.096], [5.879, 11.968, 4.976], [4.327, 0.352, 6.339], [0.221, 1.748, 12.246], [7.318, 9.893, 7.687], [12.213, 5.78, 0.082], [1.737, 11.936, 13.598]]}}, "run_times": ["melt and quench on a learned NEP in LAMMPS, and an anneal on PET-MAD-S 1.6, 6 runs (98 to 102 atoms): 829 to 1,030 s each on 4 vCPUs (AMD EPYC).", "r²SCAN+rVV10 relaxation in VASP, 6 runs (98 to 102 atoms): 392 to 1,081 s each on 16 vCPUs (AMD EPYC, Intel Xeon).", "r²SCAN response to a field in VASP, with no result, 3 runs: 67 to 14,324 s each on 16 vCPUs (AMD EPYC, Intel Xeon).", "r²SCAN+rVV10 elastic constants in VASP, 6 runs (98 to 102 atoms): 808 to 1,235 s each on 16 vCPUs (AMD EPYC, Intel Xeon).", "HSE06 levels in VASP, 4 runs (98 to 102 atoms): 156 to 224 s each on 16 vCPUs (AMD EPYC, Intel Xeon).", "r²SCAN optical spectrum in VASP, 4 runs (98 to 102 atoms): 381 to 644 s each on 16 vCPUs (AMD EPYC, Intel Xeon).", "r²SCAN response to a field in VASP (98 atoms): 3,258 s on 16 vCPUs (AMD EPYC).", "r²SCAN+rVV10 force constants in VASP (98 atoms): 412 s on 16 vCPUs (AMD EPYC)."]}